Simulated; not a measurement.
{"material": "YRh₂ on AlGaN₂(10-10)", "family": "contacts to nitride semiconductors", "design": {"semiconductor": "AlGaN2", "face": "(10-10)", "contact": "YRh2"}, "name": "YRh₂ on AlGaN₂(10-10)", "semiconductor": "AlGaN2", "semiconductor_face": "(10-10)", "contact": "YRh2", "contact_structure": "relaxed from COD 1537870", "contact_space_group": "Fd-3m", "spin": "none, so any magnetic order is left out", "terminating_element": null, "segregated_element": null, "method": "Periodic cells of alternating semiconductor and contact, each with two interfaces and its own orientation of the contact, which takes the strain. The learned potential PET-MAD chose each cell's endings and arrangement. Our DFT code then relaxed all but the semiconductor's middle in r²SCAN (PAW, 480 eV). A barrier joins r²SCAN's Fermi level to the bulk's HSE06 band edges through the electrostatic potential in that middle, with spin–orbit coupling in the valence edge. It is the named face's, and the interface energy is the mean of that face's and the opposite one's. The interface energy is against the bulk semiconductor and the strained contact, whose strain energy is the learned potential's, at the chemical potentials given, which are in the middle of any range that is left free, and against the pure element for any added atoms. That with no reservoir has each cell at the potentials that favour it least, of those that the two crystals allow with the difference between the two mixed elements held as given. A relaxation has settled once its forces are under 0.12 eV/Å and the next step promises under 0.03 eV, or once they are under 0.35 eV/Å and two steps have gained under 0.03 eV.", "check_against_measurements": {"summary": "This method failed its comparison with measurements on such contacts. Against published electron barriers of 13 contacts on GaN and AlN, it was 1.16 eV off (root mean square), though studies of n-type and p-type layers differ by more than that among themselves. Within one study, the difference between two contacts was 1.00 eV off, which is worse than the 0.42 eV of predicting none. AlGaN₂, BN, most compounds and interface energies are unchecked. That comparison came before the search was made to favour stoichiometric faces, and a rerun of most of its cases was still worse than predicting none. The calculated gaps of GaN and AlN are 3.15 and 5.61 eV, against a measured 3.43 (Liu et al., MRS Proceedings) and 6.02 (Physical Review B 82, 075208, 2010). So these values are this method's, and aren't known to be a real contact's.", "properties": {}}, "notes": ["this face is nonpolar, but the ordered crystal's two sides differ, so the barrier is one side's, and is rough, as the potential's slope in the semiconductor's middle is followed in a straight line to the face", "every interface is clean and at 0 K; the search lets the outer 3 to 4 Å of each crystal mix, which for a reactive metal can take up most or all of the contact, as that may be only 11 Å thick", "the search is short and can miss the lowest arrangement, and the barriers have no image lowering or band bending", "the k-mesh is shifted to leave out the zone's centre, so states at a band's very edge aren't sampled; a negative barrier means that the Fermi level lies in the band, and its size is rough", "VASP supplied the band edges' small steps from the k-mesh to the true extrema, and the spin–orbit shift", "the two mixed elements' chemical potentials differ as the energies of formation of AlN and GaN do, or as nearly as the contact allows", "in choosing the cells, any more or less N than a stoichiometric face has was priced at whichever end of the semiconductor's range of chemical potentials favours it least", "AlGaN₂ is an ordered crystal, which stands for the alloy with equal parts"], "caution": "Some of these results are doubtful; see the notes after them.", "electron_barrier_eV": 2.45, "hole_barrier_eV": 1.74, "hse06_band_gap_eV": 4.18, "interface_energy_J_per_m2": 0.91, "interface_energy_with_no_reservoir_J_per_m2": 2.01, "values_are": "means over the cells", "cells_without_a_result": 0, "barrier_standard_error_eV": 0.27, "barrier_standard_error_is": "from the 0.27 eV by which such a contact's cells usually scatter", "chemical_potentials_against_the_elements_eV": {"Al": -2.6, "Ga": -0.65, "N": -0.65, "Y": -1.18, "Rh": -0.59}, "cells": [{"contact_face": "(111)", "contact_strains_percent": [2.8, -3.9], "area_angstrom2": 48.1, "formula": "Al24Ga25N51Rh25Y17", "electron_barrier_eV": 2.45, "hole_barrier_eV": 1.74, "interface_energy_J_per_m2": 0.91, "rough_electron_barrier_at_the_opposite_face_eV": 1.33, "k_mesh": [6, 4, 1], "largest_force_eV_per_angstrom": 0.106, "relaxation_settled": true, "thickest_mixed_layer_angstrom": 2.6, "contact_atoms": 42, "contact_atoms_over_3.6_angstrom_from_the_semiconductors": 27, "structure_from_the_learned_potential": {"lattice_angstrom": [[0.0, 5.098, 0.0], [-9.436, 0.0, 0.0], [3.5, -2.068, 39.193]], "species": ["Rh", "Rh", "Rh", "Rh", "Rh", "Rh", "Y", "Ga", "Y", "Rh", "Y", "N", "Y", "N", "N", "Ga", "Y", "Al", "Al", "N", "N", "Al", "N", "N", "N", "N", "Ga", "Ga", "Ga", "Al", "N", "Al", "N", "Al", "N", "Ga", "N", "Ga", "N", "Ga", "N", "Al", "N", "Al", "N", "Al", "N", "Ga", "N", "Ga", "N", "Ga", "N", "Al", "N", "Al", "N", "Al", "N", "Ga", "N", "Ga", "N", "Ga", "N", "Al", "N", "Al", "N", "Al", "N", "Ga", "N", "Ga", "N", "Ga", "N", "Al", "N", "Al", "N", "Al", "N", "Ga", "N", "Ga", "N", "Ga", "N", "Al", "Al", "N", "Al", "N", "N", "N", "N", "Ga", "Ga", "Ga", "N", "N", "Al", "Al", "N", "N", "Al", "N", "Ga", "N", "Ga", "N", "Y", "Y", "Rh", "Rh", "Y", "Y", "Rh", "Rh", "Rh", "Rh", "Rh", "Rh", "Y", "Y", "Rh", "Rh", "Y", "Y", "Rh", "Rh", "Rh", "Rh", "Rh", "Rh", "Y", "Y", "Rh", "Rh", "Y", "Y"], "cartesian_positions_angstrom": [[-5.459, 3.731, -14.793], [-0.686, 1.162, -14.596], [-3.004, 2.448, -14.548], [-5.462, 1.148, -14.6], [-7.797, 4.973, -14.596], [-0.745, 3.719, -14.325], [-7.858, 2.473, -13.267], [-4.685, 2.601, -12.813], [-2.648, 5.106, -12.55], [-9.174, 5.028, -12.218], [-6.166, 5.053, -11.856], [-1.602, 0.557, -10.618], [-0.364, 2.385, -10.607], [-7.907, 0.858, -10.524], [-4.527, 0.289, -10.457], [-6.978, 2.585, -10.398], [-3.633, 2.26, -10.256], [-1.598, 5.072, -8.779], [-7.876, 5.155, -8.747], [-1.612, 3.154, -8.76], [-7.855, 3.234, -8.741], [-4.726, 5.004, -8.637], [-4.694, 3.138, -8.515], [-0.021, 0.576, -7.804], [-3.126, 0.569, -7.752], [-6.315, 0.557, -7.76], [-9.444, 2.546, -7.717], [-6.281, 2.514, -7.67], [-3.09, 2.53, -7.581], [-6.3, 0.006, -5.91], [-6.301, 3.211, -5.897], [-3.14, 0.021, -5.898], [-3.133, 3.233, -5.855], [-9.438, 0.022, -5.93], [-9.437, 3.218, -5.94], [-7.864, 2.55, -4.994], [-7.864, 0.584, -4.994], [-4.718, 2.55, -4.994], [-4.718, 0.584, -4.994], [-1.573, 2.55, -4.994], [-1.573, 0.584, -4.994], [-4.718, 0.012, -3.178], [-4.718, 3.217, -3.178], [-1.573, 0.012, -3.178], [-1.573, 3.217, -3.178], [-7.864, 0.012, -3.178], [-7.864, 3.217, -3.178], [-6.291, 2.55, -2.27], [-6.291, 0.584, -2.27], [-3.145, 2.55, -2.27], [-3.145, 0.584, -2.27], [-9.436, 2.55, -2.27], [-9.436, 0.584, -2.27], [-3.145, 0.012, -0.454], [-3.145, 3.217, -0.454], [-9.436, 0.012, -0.454], [-9.436, 3.217, -0.454], [-6.291, 0.012, -0.454], [-6.291, 3.217, -0.454], [-4.718, 2.55, 0.454], [-4.718, 0.584, 0.454], [-1.573, 2.55, 0.454], [-1.573, 0.584, 0.454], [-7.864, 2.55, 0.454], [-7.864, 0.584, 0.454], [-1.573, 0.012, 2.27], [-1.573, 3.217, 2.27], [-7.864, 0.012, 2.27], [-7.864, 3.217, 2.27], [-4.718, 0.012, 2.27], [-4.718, 3.217, 2.27], [-3.145, 2.55, 3.178], [-3.145, 0.584, 3.178], [-9.436, 2.55, 3.178], [-9.436, 0.584, 3.178], [-6.291, 2.55, 3.178], [-6.291, 0.584, 3.178], [-9.436, 0.012, 4.994], [-9.436, 3.217, 4.994], [-6.291, 0.012, 4.994], [-6.291, 3.217, 4.994], [-3.145, 0.012, 4.994], [-3.145, 3.217, 4.994], [-1.572, 2.552, 5.904], [-1.567, 0.586, 5.908], [-7.866, 2.552, 5.896], [-7.869, 0.589, 5.902], [-4.715, 2.55, 5.888], [-4.72, 0.589, 5.899], [-4.724, 5.117, 7.712], [-7.872, 5.115, 7.717], [-4.71, 3.223, 7.7], [-1.554, 5.108, 7.724], [-7.876, 3.221, 7.716], [-1.571, 3.21, 7.732], [-3.131, 0.589, 8.601], [-6.312, 0.603, 8.604], [-6.285, 2.554, 8.59], [-3.161, 2.55, 8.614], [-9.429, 2.548, 8.635], [-9.424, 0.584, 8.676], [-6.226, 3.267, 10.344], [-3.151, 5.12, 10.408], [-6.288, 5.14, 10.428], [-0.069, 3.224, 10.458], [-3.165, 3.235, 10.487], [-9.421, 5.101, 10.519], [-4.706, 0.66, 11.184], [-1.6, 2.472, 11.215], [-1.593, 0.584, 11.318], [-4.753, 2.618, 11.418], [-7.849, 0.371, 11.578], [-7.758, 2.738, 11.758], [-4.582, 0.39, 13.374], [-1.535, 0.586, 13.44], [-5.744, 2.946, 13.797], [-8.011, 0.311, 14.011], [-2.598, 3.016, 14.287], [-7.638, 2.978, 15.668], [-0.526, 1.73, 15.794], [-2.896, 0.461, 15.869], [-0.558, 4.296, 15.811], [-5.348, 1.67, 15.993], [-5.254, 4.21, 16.018], [-7.611, 0.434, 17.374], [-2.914, 2.986, 17.523], [-4.386, 0.458, 18.088], [-9.124, 3.012, 17.988], [-6.015, 2.985, 18.626], [-1.219, 0.449, 18.548], [-3.569, 1.707, 20.232], [-8.292, 4.255, 20.256], [-3.583, 4.246, 20.194], [-8.302, 1.707, 20.223], [-5.952, 0.433, 20.233], [-1.212, 2.984, 20.205], [-5.978, 2.959, 21.92], [-1.14, 0.413, 21.82], [-2.786, 3.013, 22.373], [-7.448, 0.439, 22.469], [-4.281, 0.407, 22.808], [-9.008, 2.95, 23.14]]}, "structure_relaxed_in_r2scan": {"lattice_angstrom": [[0.0, 5.098, 0.0], [-9.436, 0.0, 0.0], [3.407, -2.017, 39.218]], "species": ["Rh", "Rh", "Rh", "Rh", "Rh", "Rh", "Y", "Ga", "Y", "Rh", "Y", "N", "Y", "N", "N", "Ga", "Y", "Al", "Al", "N", "N", "Al", "N", "N", "N", "N", "Ga", "Ga", "Ga", "Al", "N", "Al", "N", "Al", "N", "Ga", "N", "Ga", "N", "Ga", "N", "Al", "N", "Al", "N", "Al", "N", "Ga", "N", "Ga", "N", "Ga", "N", "Al", "N", "Al", "N", "Al", "N", "Ga", "N", "Ga", "N", "Ga", "N", "Al", "N", "Al", "N", "Al", "N", "Ga", "N", "Ga", "N", "Ga", "N", "Al", "N", "Al", "N", "Al", "N", "Ga", "N", "Ga", "N", "Ga", "N", "Al", "Al", "N", "Al", "N", "N", "N", "N", "Ga", "Ga", "Ga", "N", "N", "Al", "Al", "N", "N", "Al", "N", "Ga", "N", "Ga", "N", "Y", "Y", "Rh", "Rh", "Y", "Y", "Rh", "Rh", "Rh", "Rh", "Rh", "Rh", "Y", "Y", "Rh", "Rh", "Y", "Y", "Rh", "Rh", "Rh", "Rh", "Rh", "Rh", "Y", "Y", "Rh", "Rh", "Y", "Y"], "cartesian_positions_angstrom": [[-5.426, 3.693, -14.821], [-0.615, 1.145, -14.582], [-2.913, 2.403, -14.598], [-5.437, 1.105, -14.608], [-7.749, 4.958, -14.77], [-0.666, 3.698, -14.461], [-7.788, 2.463, -13.326], [-4.561, 2.589, -12.87], [-2.538, 5.101, -12.535], [-8.997, 4.959, -12.307], [-6.12, 5.04, -11.88], [-1.754, 0.637, -10.538], [-0.367, 2.29, -10.641], [-7.928, 0.843, -10.537], [-4.648, 0.349, -10.393], [-6.987, 2.594, -10.446], [-3.657, 2.249, -10.254], [-1.632, 5.08, -8.764], [-7.882, 5.153, -8.762], [-1.601, 3.17, -8.745], [-7.855, 3.23, -8.738], [-4.746, 5.012, -8.603], [-4.681, 3.158, -8.467], [-0.03, 0.585, -7.803], [-3.142, 0.579, -7.718], [-6.337, 0.566, -7.735], [-9.445, 2.56, -7.735], [-6.289, 2.521, -7.69], [-3.083, 2.542, -7.581], [-6.304, 0.005, -5.916], [-6.303, 3.209, -5.888], [-3.142, 0.021, -5.9], [-3.129, 3.234, -5.836], [-9.439, 0.024, -5.947], [-9.437, 3.216, -5.934], [-7.864, 2.55, -4.994], [-7.864, 0.584, -4.994], [-4.718, 2.55, -4.994], [-4.718, 0.584, -4.994], [-1.573, 2.55, -4.994], [-1.573, 0.584, -4.994], [-4.718, 0.012, -3.178], [-4.718, 3.217, -3.178], [-1.573, 0.012, -3.178], [-1.573, 3.217, -3.178], [-7.864, 0.012, -3.178], [-7.864, 3.217, -3.178], [-6.291, 2.55, -2.27], [-6.291, 0.584, -2.27], [-3.145, 2.55, -2.27], [-3.145, 0.584, -2.27], [-9.436, 2.55, -2.27], [-9.436, 0.584, -2.27], [-3.145, 0.012, -0.454], [-3.145, 3.217, -0.454], [-9.436, 0.012, -0.454], [-9.436, 3.217, -0.454], [-6.291, 0.012, -0.454], [-6.291, 3.217, -0.454], [-4.718, 2.55, 0.454], [-4.718, 0.584, 0.454], [-1.573, 2.55, 0.454], [-1.573, 0.584, 0.454], [-7.864, 2.55, 0.454], [-7.864, 0.584, 0.454], [-1.573, 0.012, 2.27], [-1.573, 3.217, 2.27], [-7.864, 0.012, 2.27], [-7.864, 3.217, 2.27], [-4.718, 0.012, 2.27], [-4.718, 3.217, 2.27], [-3.145, 2.55, 3.178], [-3.145, 0.584, 3.178], [-9.436, 2.55, 3.178], [-9.436, 0.584, 3.178], [-6.291, 2.55, 3.178], [-6.291, 0.584, 3.178], [-9.436, 0.012, 4.994], [-9.436, 3.217, 4.994], [-6.291, 0.012, 4.994], [-6.291, 3.217, 4.994], [-3.145, 0.012, 4.994], [-3.145, 3.217, 4.994], [-1.572, 2.549, 5.911], [-1.566, 0.586, 5.899], [-7.868, 2.55, 5.905], [-7.867, 0.588, 5.895], [-4.715, 2.549, 5.896], [-4.72, 0.589, 5.89], [-4.726, 5.113, 7.714], [-7.872, 5.11, 7.72], [-4.71, 3.219, 7.696], [-1.554, 5.104, 7.725], [-7.879, 3.218, 7.712], [-1.571, 3.208, 7.724], [-3.134, 0.588, 8.581], [-6.312, 0.6, 8.602], [-6.289, 2.551, 8.596], [-3.158, 2.544, 8.625], [-9.433, 2.545, 8.648], [-9.421, 0.584, 8.662], [-6.236, 3.262, 10.341], [-3.153, 5.115, 10.393], [-6.283, 5.138, 10.436], [-0.068, 3.223, 10.456], [-3.16, 3.232, 10.46], [-9.417, 5.101, 10.509], [-4.699, 0.658, 11.181], [-1.608, 2.477, 11.267], [-1.589, 0.582, 11.274], [-4.746, 2.638, 11.434], [-7.851, 0.387, 11.575], [-7.763, 2.768, 11.769], [-4.524, 0.408, 13.363], [-1.55, 0.647, 13.373], [-5.697, 2.967, 13.785], [-7.977, 0.344, 14.014], [-2.573, 3.009, 14.312], [-7.61, 2.986, 15.674], [-0.535, 1.733, 15.865], [-2.892, 0.463, 15.904], [-0.527, 4.295, 15.798], [-5.29, 1.738, 16.018], [-5.297, 4.253, 16.012], [-7.601, 0.46, 17.375], [-2.891, 3.012, 17.529], [-4.402, 0.46, 18.079], [-9.098, 3.03, 17.979], [-5.998, 3.008, 18.644], [-1.213, 0.466, 18.558], [-3.565, 1.73, 20.208], [-8.302, 4.278, 20.228], [-3.574, 4.269, 20.194], [-8.308, 1.731, 20.23], [-5.951, 0.452, 20.228], [-1.205, 3.003, 20.163], [-6.024, 2.981, 21.9], [-1.144, 0.43, 21.83], [-2.765, 3.036, 22.334], [-7.451, 0.439, 22.437], [-4.324, 0.427, 22.776], [-9.054, 2.966, 23.184]]}}], "notes_on_the_results": {"notes": ["in its cell the two crystals have mixed, so the interface isn't abrupt: the barrier there is that of the mixed layer found, and not of the contact's own crystal and face, and the interface energy includes the heat of that reaction, as far as this thin cell and short search let it go", "the search could add or remove atoms at the chemical potentials given, as if from a reservoir, and the interface energy includes what that gained; had the two crystals been their only source, with pure elements left over or the alloy's proportions shifted, the same cells would give 2.01 J/m², or less if those elements reacted in turn"]}, "run_times": ["structure search with the learned potential PET-MAD (142 atoms): 438 s on 16 vCPUs (Intel Xeon).", "r²SCAN relaxation in our DFT code (142 atoms): 320 s on 16 vCPUs (Intel Xeon).", "r²SCAN single point in our DFT code (142 atoms): 1,219 s on 16 vCPUs (Intel Xeon)."]}